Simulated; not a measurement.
{"formula": "AuSe", "space_group": "C2/m", "property": "phonon-limited electrical resistivity", "method": {"name": "An attempt at harmonic phonons and their coupling to the electrons by linear response in PBEsol, with spin–orbit coupling, and then at the Boltzmann equation, whose result our own script scales to the converged plasma energy", "program": "dft"}, "notes": ["The DFT code relaxed the crystal again in PBEsol, where its volume is 4.8% smaller and its cell's proportions change by 10%. Linear response gave its harmonic phonons and their coupling to the electrons, with spin–orbit coupling, on a mesh that stands for a supercell 15 Å wide. The electrons' smearing of 0.4 eV, with which the phonons were calculated, can hide a weak charge-density wave. For the sums over the Fermi surface, the phonons and their coupling were interpolated onto a much denser mesh.", "The second relaxation and the linear response have no dispersion forces.", "The second relaxation has no spin–orbit coupling.", "It's in PBEsol since we don't run r²SCAN's linear response with spin–orbit coupling."], "caution": "Some of these results are doubtful; see the notes after them.", "structure": {"cell": {"a": 8.332, "b": 3.685, "c": 6.345, "beta": 105.82}, "sites": [["Au", "2a", 0, 0, 0], ["Au", "2d", 0, 0.5, 0.5], ["Se", "4i", 0.1594, 0, 0.7312]], "relaxed_in": "r²SCAN+rVV10", "starting_structure": "a measured one from the Crystallography Open Database"}, "values": {"resistivity_300K_microohm_cm": null}, "ground_state": {"method": "r²SCAN+rVV10", "program": "dft", "energy_above_hull_meV_per_atom": 0, "magnetic_order": "none"}, "notes_on_the_results": {"notes": ["No value is given. Its phonons are real at the calculated wavevectors but come out imaginary between them, as they do in a crystal that is nearly unstable, or on a mesh that is too coarse. There were 3 runs, in which the phonons' mesh, the k-points and the Fermi surface's mesh stood for supercells of the following widths. At 11, 34 and 89 Å, some phonons came out imaginary between the calculated wavevectors, and λ was 0.19. At 13, 39 and 103 Å, some phonons came out imaginary between the calculated wavevectors, and λ was 0.20. At 15, 30 and 120 Å, the same happened. No larger mesh was tried, by our limits on a calculation's memory and time.", "The run for the linear response has 3.4 times as many states at the Fermi level as the ground state's, so its coupling could be that of another state. Relaxed again, its volume is 4.8% smaller and its cell's proportions change by 10%. The run's numbers follow all the same. They may be far off.", "By the Boltzmann equation, phonons give a perfect crystal 47.6 μΩ cm at 300 K, as the inverse of its mean conductivity. Its principal values are 35.5 along b, 36.7 at 53° to c and 131 at 34° to a.", "Carriers, in PBEsol: a plasma energy of 2.25 eV, 0.14 states per eV per atom at the Fermi level, and a root mean square speed of 0.55 × 10⁶ m/s. The plasma energy is a root mean square over directions. Its principal values are 1.35 at 32° to a, 2.54 along b and 2.61 at 51° to c.", "Scattering: λ = 0.20, and λ_tr = 0.21 with each collision counted by how much it turns the current. Half of λ_tr comes from phonons under 6.7 meV. The lifetime, by Drude's formula, is 20.4 fs.", "In μΩ cm, the resistivity is 1207 λ_tr over the square of the plasma energy in eV, times 0.98 for how fully 300 K excites the phonons, and times 0.97 for the rest: the current favours the states that scatter least, and the bands change within kT of the Fermi level. With only the temperature and the phonons' excitation changed, as in Ziman's formula, it rises by 0.346% per K at 300 K, and falls to 9.92 μΩ cm at 77 K, where that formula errs high. Half of the resistivity at 77 K comes from phonons under 6.2 meV.", "The mean free path, weighted by the current, is 12.5 nm. A square wire 8 nm wide along b, the best of three directions at right angles, would have 70.1 μΩ cm, if its walls scatter every electron diffusely. Wires in other directions may differ: in our two tests on cubic metals, they gave up to 7% more in NiAl, and about twice as much in ReO₃.", "By Drude's formula, the resistivity is scaled from the plasma energy on the Fermi surface's mesh to the converged one. The mean free path isn't scaled, and its change with the mesh isn't given. With an eighth of the points on the mesh for the Fermi surface, the resistivity comes out within 1%, and the wire's differs by under 1%. The full mesh's density of states is within 3% of the converged one. These numbers are from the run at 15, 30 and 120 Å. At q = (0.5, 0.5, 0) and q = (1, 0, −0.5) in the reciprocal axes of the cell that is given, where a distortion would double the primitive cell, the phonons are merely interpolated, so an instability there could be missed. The usual correction of the interpolated phonons, from a finer mesh of k-points, couldn't be had, so they are interpolated plainly, which can put λ a fifth or more off.", "The remaining notes are on the crystal's structure and ground state.", "The ground state's bands, in r²SCAN+rVV10, touch or overlap only slightly, and that functional can close a real gap."], "on_the_method": {"known_error": "In our tests on 16 heavy metals it gave 0.6 to 1.3 times the measured resistivities, and typically 0.85 times. Those runs had passed the checks that this one failed."}}, "run_times": {"this_property": ["PBEsol single point (4 atoms, 98 k-points): 5 s on 4 vCPUs (AMD EPYC).", "PBEsol relaxation, 2 runs (4 atoms, 400 k-points): 9 s (2 steps) and 21 s (9 steps) on 4 vCPUs (AMD EPYC).", "PBEsol relaxation (4 atoms, 2,700 k-points, 7 steps): 23 s on 16 vCPUs (AMD EPYC).", "PBEsol+SOC DFPT electron–phonon coupling with its ground state, Boltzmann resistivity and Eliashberg equations, 3 runs (4 atoms): from 83 min (405 k-points, 15-point q-mesh, 7,680-point fine k- and q-mesh) to 2.7 h (240 k-points, 30-point q-mesh, 15,360-point fine k- and q-mesh) on 60 vCPUs (Intel Xeon), summing to 5.8 h.", "Together these used 350 vCPU-hours."]}}